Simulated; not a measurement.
{"formula": "RhCu", "space_group": "P4/nmm", "property": "electric field gradients and quadrupole couplings", "method": {"name": "r²SCAN", "program": "dft", "known_error": "In our tests on 74 crystals, 83 quadrupole couplings of various elements lay typically 10% from the measured ones, and within 25% four times in five, though small ones can be far off."}, "notes": ["The gradients are for atoms at rest. Vzz is the tensor's principal value of largest size. A coupling is the size of eQVzz/h, for the isotope's tabulated quadrupole moment Q (Stone, IAEA, INDC(NDS)-0833, 2021)."], "caution": "Some of these results are doubtful; see the notes after them.", "structure": {"origin_choice": 2, "cell": {"a": 2.685, "c": 7.053}, "sites": [["Rh", "2c", 0.25, 0.25, 0.129], ["Cu", "2c", 0.25, 0.25, 0.6139]], "relaxed_in": "r²SCAN", "starting_structure": "a calculated one from the Alexandria database"}, "values": {"sites": {"Rh": {"Vzz_1e21_V_per_m2": -1.17, "asymmetry": 0.0}, "Cu": {"Vzz_1e21_V_per_m2": 0.32, "asymmetry": 0.0, "Vzz_axis": "along c", "isotope": "63Cu", "quadrupole_coupling_size_MHz": 1.71, "highest_NQR_line_MHz": 0.857}}}, "ground_state": {"method": "r²SCAN", "program": "dft", "energy_above_hull_meV_per_atom": 35, "magnetic_order": "none"}, "notes_on_the_results": {"notes": ["By Löwdin's projections, Cu's d orbitals hold 9.76 electrons, and dxy + dx²−y² − (dxz + dyz)/2 − dz² is +0.01, with z along the axis of Vzz. These counts move charge from anions to cations, so they compare only between sites with like neighbours, and to about 0.03 electron. A positive imbalance makes Vzz more positive, but uneven p orbitals, which aren't counted, often outweigh it.", "At Rh, a coarser mesh of k-points may change the gradient by up to a quarter, or by 0.04 × 10²¹ V/m² where it is small.", "The remaining notes are on the crystal's structure and ground state.", "Learned potentials relaxed some other structures of this formula and put them higher, and DFT didn't calculate them, so one may still be lower."]}, "run_times": {"this_property": ["r²SCAN single point with electric field gradients (4 atoms, 19,404 k-points): 18 s on 16 vCPUs (AMD EPYC).", "r²SCAN single point with electric field gradients (4 atoms, 7,200 k-points): 25 s on 4 vCPUs (AMD EPYC).", "r²SCAN single point (4 atoms, 4,056 k-points): 21 s on 4 vCPUs (AMD EPYC).", "Together these used 7.9 vCPU-minutes."]}}